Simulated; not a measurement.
{"formula": "K4IBr2Cl", "space_group": "Imma", "property": "band gap", "method": {"name": "HSE06, without phonons or spin–orbit coupling, but for the values that name the coupling", "program": "dft"}, "notes": ["The change that spin–orbit coupling makes to the gap is from HSE06 made self-consistent with it."], "values": {"band_gap_eV": 5.19, "gap_type": "direct", "valence_top_at": "Γ", "conduction_bottom_at": "Γ", "least_direct_gap_eV": 5.19, "band_gap_with_spin_orbit_eV": 4.96, "least_direct_gap_with_spin_orbit_eV": 4.96}, "structure": {"cell": {"a": 9.333, "b": 9.329, "c": 13.196}, "sites": [["K", "8h", 0, 0.0123, 0.7455], ["K", "8i", 0.2421, 0.25, 0.5058], ["I", "4c", 0.25, 0.25, 0.25], ["Br", "4a", 0, 0, 0], ["Br", "4d", 0.25, 0.25, 0.75], ["Cl", "4b", 0, 0, 0.5]], "relaxed_in": "r²SCAN+rVV10", "starting_structure": "a calculated one from the Alexandria database"}, "ground_state": {"method": "r²SCAN+rVV10", "program": "dft", "energy_above_hull_meV_per_atom": 20, "band_gap_eV": 4.64, "band_gap_with_spin_orbit_eV": 4.43, "magnetic_order": "none"}, "notes_on_the_results": {"on_the_method": {"known_error": "In our tests on ten ionic halides to which it gave 4 to 6 eV, HSE06 was 1.1 to 2.6 eV narrower than the measured band gap."}}, "run_times": {"this_property": ["HSE06 single point with band energies (16 atoms, 2×2×2 k-mesh, bands at 1 k-point): 26 s on 16 vCPUs (Intel Xeon).", "HSE06 single point (16 atoms, 2×2×2 k-mesh): 12 s on 16 vCPUs (Intel Xeon).", "HSE06+SOC single point (16 atoms, 2×2×2 k-mesh): 52 s on 16 vCPUs (Intel Xeon).", "Together these used 24 vCPU-minutes."]}}